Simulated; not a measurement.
{"step": "SiN(CH3)2* → N(CH3)2* + Si*", "face": "tetragonal MoSi₂(112)", "about": "Part of a network of reactions for the thermal atomic layer deposition of MoSi2 on itself. The slab was cut from the crystal at rev-vdW-DF2's lattice (a = 3.215, c = 7.867 Å), and is 8.3 Å thick, with its lowest 57% of atoms held and Si outermost. In rev-vdW-DF2 it had the lowest surface energy of 19 endings of 9 low-index faces that aren't polar, each in its smallest cell, at chemical potentials midway between those of the film's equilibria with its two neighbouring solids. In rev-vdW-DF2's tests of this slab with Cl, CO and an adatom, a finer k-mesh than the energies' moved an energy of adsorption by up to 0.02 eV (1.8%), a wider cell (where the site was the same) by 0.03 eV (2.3%), and more held layers by 0.09 eV (7.4%), where the percentages are of those energies' mean size. Its outer atoms shift off their symmetric places, in patterns that lie within 0.02 eV a cell of one another. The film is taken to be this form of the crystal, though it may grow in another, or be amorphous.", "method": "Plane-wave PAW DFT in our DFT code. rev-vdW-DF2 made the structures and vibrations, from starts that learned potentials proposed, and r²SCAN+rVV10, optB88-vdW and RPBE are single points on those structures. optB88-vdW is close kin to rev-vdW-DF2, so their agreement shows little, and RPBE has no dispersion, so it binds large fragments too weakly. A star marks what is adsorbed. Each fragment is alone in its cell on a clean face, where a film that grows is crowded and rough. Energies are electronic, with no zero-point energy unless they say so. The slab is Mo24Si60, with its lowest 48 atoms held, in a cell of 1.24 nm² by 25 Å, with a dipole correction. Its k-mesh is 2×2 shifted for structures and 3×3 for energies, which are extrapolated from a Gaussian smearing of 0.2 eV. Each energy had a search for lower electronic states. rev-vdW-DF2's also tested for a magnet, and the other methods have spin only where it found one. Wavenumbers are with the slab held still, so by the reduced mass the stretch of a bond to one of its atoms is too low, by up to about half where that atom is much the lighter. Reactants and products are each at their lowest found, and apart, from runs that aren't among those timed here. Atoms count as bonded within 1.22 times the sum of their covalent radii plus 0.1 Å, and hollows of different stacking aren't told apart.", "search": "The learned potential PET-MAD began 18 scans and 40 guesses with the bonds half made, and refined the lowest, which it also tried at 24 other places. Another learned potential climbed from 32 copies of the lowest tops. DFT tried 2 of the lowest paths, and a lower one may exist. Moves between sites and conformers are taken to be faster than the step. One calculator jumped between all these structures, which is the likely cause of any warning on its trajectory's energy.", "known_errors": ["Against 15 barriers of small molecules on Ru, Rh, Ir and NiAl, derived from measurements (three are those of functionals that match molecular beams, one of them RPBE), the mean absolute error was 0.41 eV (46% of the mean size) in rev-vdW-DF2, 0.50 (55%) in r²SCAN+rVV10, 0.35 (39%) in optB88-vdW and 0.16 (18%) in RPBE. On average rev-vdW-DF2 put the 7 from the gas 0.56 eV (77%) too low, the 5 splittings on the surface 0.29 eV (31%) too low and the 3 recombinations 0.28 eV (22%) too high. In rev-vdW-DF2, 29 differences between them of over 0.2 eV (0.87 on average) were 58% off, and 86% had the right sign. So rev-vdW-DF2 missed our pass mark (0.2 eV and 25%, with differences under 50% off and 85% right in sign). RPBE met it. Trends between faces are barely tested. No measured case had a halogen, a precursor or a large ligand, or was on Mo or a silicide.", "A random 162 steps were searched again on PET-MAD alone, about three times as hard and from another seed. In rev-vdW-DF2 its top was over 0.1 eV lower (about 14% of a typical barrier) in 24, and that much higher in 11. Only 10 of the lower ones were converged saddles that lead to the products, and those were at most 0.5 eV lower.", "As a test of the program alone, VASP made r²SCAN+rVV10 single points on the same structures for 1099 steps of smaller fragments without spin. Its barriers differed from our DFT code's by a mean 0.004 eV (0.6% of their mean size), and by at most 0.03."], "outcome": "On the lowest proposed path DFT found no saddle, and its start relaxed straight to the products. The top is no stationary point: DFT relaxed it with its reacting coordinates held where PET-MAD's path was highest, and with springs on any other bond within the adsorbate that was about to part.", "top_above_the_reactants_eV": {"rev-vdW-DF2": -0.06, "r²SCAN+rVV10": -0.11, "optB88-vdW": -0.09, "RPBE": -0.09, "range": "0.05 eV, of values near zero (0.05 eV without RPBE)"}, "reaction_energy_eV": {"rev-vdW-DF2": -0.44, "r²SCAN+rVV10": -0.52, "optB88-vdW": -0.43, "RPBE": -0.66, "range": "0.23 eV, 45% of their mean size (0.09 eV without RPBE)", "signs": "agree"}, "rates": {"about": "By transition-state theory, at kT/h over the highest in free energy of the top and the two sides, with no tunnelling, diffusion or count of equivalent paths. Where two fragments meet, a constant is per site, and is to be multiplied by both coverages. The adsorbate's atoms vibrate harmonically on a rigid slab, with imaginary modes and those under 50 cm⁻¹ raised to that, which understates the entropy of what is loosely bound.", "°C": [200, 300, 400], "forward": "In every method its free energy only falls, so it's at the theory's ceiling of kT/h, about 1e13 per s.", "backward": {"rev-vdW-DF2_zero_point_change_to_the_top_eV": 0.01, "rev-vdW-DF2_prefactor_over_the_top_at_300_°C_per_s": "3.6e+11", "log10_rate_constant_per_s": {"rev-vdW-DF2": [6.9, 7.8, 8.5], "r²SCAN+rVV10": [6.0, 7.1, 7.9], "optB88-vdW": [7.0, 7.9, 8.5], "RPBE": [4.6, 5.9, 6.8], "range": [2.4, 2.0, 1.7], "range_without_RPBE": [1.0, 0.8, 0.6]}}}, "in_rev-vdW-DF2": {"apart": {"SiN(CH3)2*": "N to 1 Si; Si to 1 Mo and 2 Si", "N(CH3)2*": "N to 1 Si", "Si*": "Si to 1 Mo and 4 Si"}, "along_the_path": {"top": {"eV_against_the_top_on_the_structures_mesh": 0.0, "parting_N5–Si10_Å": 2.31, "bonded": "N to 1 Si; Si to 1 Mo and 2 Si"}, "after": {"eV_against_the_top_on_the_structures_mesh": -0.21, "parting_N5–Si10_Å": 3.31, "bonded": "N to 1 Si; Si to 1 Mo and 2 Si"}}, "at_the_top": {"bonds_to_the_slab_Å": {"N5–Si(s)": [1.84], "Si10–Si(s)": [2.34, 2.42], "Si10–Mo(s)": [2.69]}, "own_bonds_Å": {"C1–N5": 1.47, "N5–C6": 1.47, "N5–Si10": 2.31}, "bader_charge_e": -0.44, "bader_charges_e": {"C1": 0.31, "N5": -1.39, "C6": 0.3, "Si10": 0.23}, "work_function_eV": {"clean": 4.58, "with_it": 4.15}, "d_band_centre_of_the_bonded_atoms_when_clean_eV": -0.28, "largest_move_of_a_slab_atom_Å": 0.59, "wavenumbers_cm-1": "56 78 137 148 199 229 242 258 276 297 321 495 891 1026 1066 1125 1127 1212 1380 1402 1420 1427 1435 1446 2904 2906 2968 2971 2987 3001", "structure_Å": "C1 0.00 0.00 2.72; H2 -0.61 0.77 2.22; H3 0.40 0.42 3.66; H4 -0.64 -0.87 2.95; N5 1.12 -0.38 1.86; C6 2.07 -1.29 2.53; H7 2.44 -0.81 3.45; H8 2.92 -1.50 1.87; H9 1.58 -2.24 2.79; Si10 2.38 1.47 1.29; Si(s) 0.83 -0.76 0.08; Mo(s) 2.60 0.47 -1.20; Si(s) 1.64 2.94 -0.37; Si(s) 4.45 1.91 0.12"}}, "notes": ["Another path has a saddle in rev-vdW-DF2, at +0.51 eV from this top.", "In rev-vdW-DF2, r²SCAN+rVV10, optB88-vdW, RPBE the top lies below the reactants or the products, so the barrier is only the rise to the higher of those."], "run_times": ["a search for a fragment's poses with the learned potential PET-MAD (94 atoms): 700 s on 16 vCPUs (AMD EPYC).", "a search for a step's saddles with the learned potential PET-MAD (94 atoms): 1,057 s on 16 vCPUs (AMD EPYC).", "rev-vdW-DF2 search for a saddle and its ends in our DFT code, with the learned potential PET-MAD choosing the steps (94 atoms): 1,087 s on 16 vCPUs (AMD EPYC).", "rev-vdW-DF2 relaxation of a slab in our DFT code (84 atoms): 23 s on 16 vCPUs (AMD EPYC).", "rev-vdW-DF2 single point on a slab in our DFT code, with a search for lower electronic states, 3 runs (84 to 94 atoms): 16 to 383 s each on 16 vCPUs (AMD EPYC).", "r²SCAN+rVV10 single point on a slab in our DFT code, with a search for lower electronic states, 2 runs (84 to 94 atoms): 92 to 154 s each on 16 vCPUs (AMD EPYC).", "optB88-vdW single point on a slab in our DFT code, with a search for lower electronic states, 2 runs (84 to 94 atoms): 29 to 57 s each on 16 vCPUs (AMD EPYC).", "RPBE single point on a slab in our DFT code, with a search for lower electronic states, 2 runs (84 to 94 atoms): 41 to 42 s each on 16 vCPUs (AMD EPYC).", "searches for saddles and their ends with a learned potential, and not DFT (94 atoms): 24 s on one shared H100.", "rev-vdW-DF2 force constants of an adsorbate by finite differences in our DFT code, 2 runs (94 atoms): 478 to 516 s each on 16 vCPUs (AMD EPYC)."]}